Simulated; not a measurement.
{"formula": "AcRhRuO6", "space_group": "P312", "property": "magnetic ground state among collinear orders", "method": {"name": "r²SCAN", "program": "dft", "known_error": "On oxides and halides that come out as metals without a U in our tests, it told rightly whether a magnet has a net moment or is an antiferromagnet in 25 of 44, and gave moments to 32 of 38 that have no magnetic order."}, "notes": ["The moments are spins alone, and a site's is that within a sphere whose radius is about 0.4 of its atom's shortest bond. That holds only a third to three quarters of a 4d or 5d ion's spin.", "The values with spin–orbit coupling rest on a further run, with no atom moved and the spins started along c. All the others leave it out.", "The polarisation is averaged over about 0.1 eV.", "Without a U, r²SCAN can turn an insulating oxide or halide with moments into a metal.", "The magnetic orders were compared without spin–orbit coupling, which is strong on Rh and Ru, and can change which is lowest.", "r²SCAN can give a metal moments that are too large, or that the real one lacks, and can choose the wrong order."], "caution": "Some of these results are doubtful; see the notes after them.", "values": {"magnetic_order": "ferrimagnetic", "kind_of_order_is_decided_in_this_method": false, "net_moment_μB_per_formula_unit": 2.0, "magnetisation_T": 0.19, "site_moments_μB": {"Rh": -0.32, "Ru": 1.39, "O": [0.12, -0.01]}, "spin_polarisation_at_fermi_level_percent": 100, "whole_band_gap_of_the_insulating_spin_eV": 0.85, "with_spin_orbit": {"sizes_of_spin_moments_μB": {"Rh": 0.31, "Ru": 1.38}, "net_spin_moment_μB_per_formula_unit": 2.0}, "without_it_on_the_same_k_points": {"sizes_of_spin_moments_μB": {"Rh": 0.32, "Ru": 1.39}, "net_spin_moment_μB_per_formula_unit": 2.0}, "list_of_orders": [{"order": "parallel spins on Ru with Rh opposed", "energy_meV_per_magnetic_atom": 0}, {"order": "spins opposed in all of the Rh–Ru pairs at 3.01 Å, all at 3.04 Å and half of the Rh–Rh pairs at 5.28 Å", "energy_meV_per_magnetic_atom": 2.4}, {"order": "spins opposed in all of the Rh–Ru pairs at 3.01 Å, none at 3.04 Å and half of the Rh–Rh pairs at 5.28 Å", "energy_meV_per_magnetic_atom": 31}]}, "structure": {"cell": {"a": 5.236, "c": 5.288}, "sites": [["Rh", "1a", 0, 0, 0], ["Ac", "1d", "1/3", "2/3", 0.5], ["Ru", "1e", "2/3", "1/3", 0], ["O", "6l", 0.3394, 0.0469, 0.7959]], "relaxed_in": "r²SCAN", "starting_structure": "a calculated one from the Alexandria database"}, "ground_state": {"method": "r²SCAN", "program": "dft", "energy_above_hull_meV_per_atom": 23}, "notes_on_the_results": {"notes": ["By their coarse meshes of k-points, the list's energies can be several meV off.", "The magnetic order is undecided, since the lowest states are too close to rank with confidence. One of them has opposed spins and no net moment, and the values are for another.", "This is the lowest state found from 22 collinear starts. The list's distances and energies, per Ru, are from rougher runs with fewer k-points, on one structure close to the final one. With the two compared states relaxed and with the full k-points, the best other state whose large spins aren't parallel lies 2.5 meV per Ru higher. The list leaves out further states, from +41 up.", "A distortion to a lower symmetry strains the crystal by up to 1.2% and shifts atoms by up to 0.04 Å, which is averaged out in the structure that is given.", "It is a half-metal, with its gap in the minority spin."]}}